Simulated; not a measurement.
{"title": "On bare α-Al₂O₃(0001), one Al atom takes 3 HCOO", "sort": "removal by an acid", "process": "A model of a step in thermal atomic layer etching. Materials and reagents are varied systematically, so this pair needn't be a known or workable etch.", "surface": "bare α-Al₂O₃(0001). The reacting atom is one of the top Al atoms, chosen for its low coordination. It starts with 3 O as neighbours.", "notation": "Each energy is that of its equation's right side less the left, so it's negative where energy is released. What isn't in square brackets is a gas.", "series": [{"series": "On oxides, a metal atom takes 3 HCOO", "what_changes": "the surface", "here": "bare α-Al₂O₃(0001)"}, {"series": "On bare α-Al₂O₃(0001), one Al atom takes 3 of an anionic ligand", "what_changes": "the ligand", "here": "HCOO"}, {"series": "On bare α-Al₂O₃(0001), one Al atom takes one HCOO after another", "what_changes": "their number", "here": 3}, {"series": "On oxides, a metal atom takes as many HCOO as its valence", "what_changes": "the surface", "here": "bare α-Al₂O₃(0001)"}], "method": {"slab": "The slab was cut from the bulk crystal, with 4 Al–O₃–Al layers, of which the lowest is held. Its back is bare and relaxed. For this record DFT relaxed all but the 35 held atoms of the slab's 140 (Al₅₆O₈₄), in a periodic cell of 12.58 by 12.58 Å at 120° (1.37 nm²) that is 27.5 Å high.", "dft": "Plane-wave PAW DFT in our DFT code, with a cutoff of 570 eV (around which the plane waves fade out), the Γ point alone, Gaussian smearing of 0.02 eV and a dipole correction. Each gas is one molecule in a box, at the same cutoff. Structures were converged on r²SCAN+rVV10's own forces, to 0.03 eV/Å unless a doubt says otherwise, by our optimiser, in which a learned potential only chooses the next point. Each energy is then a single point with a search for lower electronic states, magnetic ones included. The values in HSE06-D3(BJ), rev-vdW-DF2, RPBE and ωB97M-V are such single points on r²SCAN+rVV10's structures, and not those methods' own minima or saddles. RPBE has no dispersion term, so can put a state that dispersion binds, as it does a large adsorbed molecule, far too high.", "search": "Each changed surface was searched with the potential PET-MAD-S 1.6, learned from r²SCAN without spin, with D3(BJ) added, in 480 to 672 relaxations from random starts, short hot dynamics, ligands placed anew, hops of anions and hops of protons. Only forms in which every ligand is whole and bonded to the reacting atom, and no other metal atom has moved by over 1.6 Å, were counted. Those counts include a deeper search, from new starts and with more moves of anions, for the surface with 2 HCOO on its Al atom and 2 H on its O atoms, the surface with 3 HCOO on its Al atom and 3 H on its O atoms and the surface without its Al atom and with 3 H in its place. The vacancy was also searched without the limit on moves, which gained 0.1 eV at most. More starts were then made from these states' forms and their relatives' (with other ligands, or more or fewer, on this slab or a like one), and most were first relaxed and ranked with a second learned potential. Such a start led DFT to the given form of [the surface with 3 HCOO on its Al atom and 3 H on its O atoms]. This record's counts and times leave out that ranking, and the starts that weren't kept. Molecules' shapes and spins were searched with the learned potential OrbMol-v2. DFT relaxed the lowest one or few of each, and its own lowest is given. A lower form may exist.", "crystal": "The bulk crystal is Al₂O₃ in the space group R-3c, relaxed in r²SCAN+rVV10, with a 5×5×5 mesh of k-points."}, "known_errors": ["This sort missed our check against whether acetylacetone etches oxide powders continuously, a little or not at all, which tests only an order. Over 9 cases, the energy of an atom's whole removal from one flat face in r²SCAN+rVV10 put 7 of 20 like pairs (35%) in the measured order, where the mark was 75% and chance gives 50%. So these energies alone don't tell which oxides an acid etches. No other acid was tested. Split afterwards, 4 of 6 pairs of one valence were right, but only 3 of the other 14. The likely reason is that these energies lack the entropy of the gas that is used up, and so favour a metal that takes more ligands.", "A search with twice the effort and another seed led DFT to a form of one of the changed surfaces over 0.1 eV lower in 11 of 46 repeated cases (by up to 1.33 eV). Those repeats were made without any deeper search. On halides, slabs with 1.5 to 2.1 times the atoms changed 12 cases' energies by 0.076 eV on average (2.1% of their mean size), and by at most 0.22. VASP, on the same structures and where it found the same total moments, changed 26 cases' energies by 0.035 eV on average (1.3% of their mean size), and by at most 0.18. A finer k-mesh changed 24 cases' energies by 0.007 eV on average (0.2% of their mean size), and by at most 0.08.", "With two or more ligands on the atom, one search alone can miss a far lower form. ", "Molecules and crystals passed our check of the changes between like cases, against measured or tabulated enthalpies, which include the vibrations that these energies lack. r²SCAN+rVV10's mean errors, with their shares of the enthalpies' mean size, were 0.17 eV (5%) for 19 sublimations of halides, 0.10 eV (9%) for 13 gaseous dimers and adducts, 0.31 eV (33%) for 9 gas reactions that each exchange two to four F for Cl (half of it from InF₃ alone) and 0.33 eV (35%) for 4 reactions that form gaseous acetylacetonates. In the first two groups its values mostly lie above the enthalpies. On r²SCAN+rVV10's structures the four shares were 4, 8, 50 and 52% in HSE06-D3(BJ); 11, 10, 39 and 46% in rev-vdW-DF2; 43, 42, 41 and 53% in RPBE; 4, 5, 35 and 24% in ωB97M-V.", "Energies are electronic ones, extrapolated to no smearing, with no zero-point, thermal or entropy terms and no spin–orbit coupling. They hold for this slab and coverage, and the slab's size wasn't varied for this case.", "These are differences between minima. No barrier was calculated, nor any decomposition of the ligands, and each gas is the one written molecule, though some would condense or form larger ones."], "values": [{"quantity": "energy to take up the last ligand from its acid", "definition": "[the surface with 2 HCOO on its Al atom and 2 H on its O atoms] + HCOOH → [the surface with 3 HCOO on its Al atom and 3 H on its O atoms]", "eV": {"r²SCAN+rVV10": -2.59, "HSE06-D3(BJ)": -2.46, "rev-vdW-DF2": -2.29, "RPBE": -1.71, "ωB97M-V": -2.54}, "agreement": "The 4 methods with dispersion agree on the sign, and span 0.30 eV, or 12% of r²SCAN+rVV10's value. RPBE, without dispersion, has the same sign as r²SCAN+rVV10."}, {"quantity": "energy for the atom to leave with its ligands", "definition": "[the surface with 3 HCOO on its Al atom and 3 H on its O atoms] → [the surface without its Al atom and with 3 H in its place] + Al(HCOO)₃", "eV": {"r²SCAN+rVV10": 6.46, "HSE06-D3(BJ)": 6.5, "rev-vdW-DF2": 5.93, "RPBE": 4.38, "ωB97M-V": 6.47}, "agreement": "The 4 methods with dispersion agree on the sign, and span 0.57 eV, or 9% of r²SCAN+rVV10's value. RPBE, without dispersion, has the same sign as r²SCAN+rVV10."}, {"quantity": "energy of the whole removal from this site", "definition": "[the starting surface] + 3 HCOOH → [the surface without its Al atom and with 3 H in its place] + Al(HCOO)₃", "eV": {"r²SCAN+rVV10": -2.22, "HSE06-D3(BJ)": -1.8, "rev-vdW-DF2": -1.89, "RPBE": -1.48, "ωB97M-V": -2.05}, "agreement": "The 4 methods with dispersion agree on the sign, and span 0.42 eV, or 19% of r²SCAN+rVV10's value. RPBE, without dispersion, has the same sign as r²SCAN+rVV10."}, {"quantity": "energy of the whole removal from the bulk crystal", "definition": "[one Al atom's share of the bulk crystal] + 3 HCOOH → Al(HCOO)₃ + 1.5 H₂O", "eV": {"r²SCAN+rVV10": 0.7, "HSE06-D3(BJ)": 0.96, "rev-vdW-DF2": 0.68, "RPBE": 0.23, "ωB97M-V": 0.79}, "agreement": "The 4 methods with dispersion agree on the sign, and span 0.28 eV, or 40% of r²SCAN+rVV10's value. RPBE, without dispersion, has the same sign as r²SCAN+rVV10."}], "notes": ["With 2 HCOO, 1 of the surface's own O has changed site. That state's energy includes this, on which the methods can differ much.", "With 2 HCOO, the Al atom has moved 2.7 Å from its site.", "With 3 HCOO, the Al atom has moved 5.6 Å from its site."], "states": {"about": "All of these are r²SCAN+rVV10's, unless a key names another method. An atom's number is its place in the cell, and a bonded neighbour is any atom within about 1.3 times the sum of the covalent radii. A slab's gap and edges are those of the whole thin slab at its k-points, surface states and underside included, so they aren't the material's own. Where a molecule has no bound empty level, its LUMO is a state of its box. The dipole is the whole cell's, and is positive where its positive end is on top. Numbers differ from state to state. Positions are those of the reacting atom, its ligands and their bonded neighbours, or of the atoms around a vacancy, with the vacuum along +z.", "each": [{"state": "the starting surface", "formula": "Al₅₆O₈₄", "bonded_neighbours_Å": {"Al139": "O130 1.69, O126 1.69, O118 1.69"}, "bonds_that_tie_it_to_the_surface_Å": {"Al139": [1.69, 1.69, 1.69]}, "bader_charges_e": {"Al139": 2.55}, "gap_eV": {"r²SCAN+rVV10": 5.37, "HSE06-D3(BJ)": 6.18}, "band_edges_from_the_vacuum_eV": {"r²SCAN+rVV10": {"highest_filled": -6.65, "lowest_empty": -1.28}, "HSE06-D3(BJ)": {"highest_filled": -7.37, "lowest_empty": -1.19}}, "dipole_e_Å": 0.01}, {"state": "the surface with 2 HCOO on its Al atom and 2 H on its O atoms", "formula": "Al₅₆C₂H₄O₈₈", "other_starts_relaxed_by_dft_lie_higher_by_eV": [0.42, 0.49, 0.72, 0.84], "bonded_neighbours_Å": {"Al139": "O126 1.81, O133 1.86, O141 1.86, O146 1.93, O118 1.96, O119 2.04", "H145": "O118 0.96", "H150": "O130 0.97"}, "bonds_that_tie_it_to_the_surface_Å": {"Al139": [1.81, 1.86, 1.96, 2.04]}, "ligands'_bonds_to_metal_atoms_Å": ["HCOO: O141–Al139 1.86, O143–Al140 1.83", "HCOO: O146–Al139 1.93, O148–Al104 2.05, O148–Al107 1.88"], "rise_from_its_starting_place_Å": 1.08, "bader_charges_e": {"Al139": 2.61, "O141": -1.36, "O143": -1.36, "O146": -1.32, "O148": -1.42, "sum over the ligands": -1.79}, "gap_eV": {"r²SCAN+rVV10": 4.49, "HSE06-D3(BJ)": 5.76}, "dipole_e_Å": 0.24}, {"state": "the surface with 3 HCOO on its Al atom and 3 H on its O atoms", "formula": "Al₅₆C₃H₆O₉₀", "other_starts_relaxed_by_dft_lie_higher_by_eV": [0.36, 0.96, 1.11, 1.12, 1.14], "bonded_neighbours_Å": {"Al139": "O114 1.89, O128 1.89, O121 1.89, O148 1.92, O152 1.92, O146 1.92", "H141": "O126 0.96", "H142": "O130 0.96", "H143": "O118 0.97"}, "bonds_that_tie_it_to_the_surface_Å": {"Al139": [1.89, 1.89, 1.89]}, "ligands'_bonds_to_metal_atoms_Å": ["HCOO: O144–Al137 1.83, O146–Al139 1.92", "HCOO: O148–Al139 1.92, O150–Al135 1.83", "HCOO: O152–Al139 1.92, O154–Al134 1.83"], "rise_from_its_starting_place_Å": 1.18, "bader_charges_e": {"Al139": 2.6, "O144": -1.36, "O146": -1.35, "O148": -1.35, "O150": -1.36, "O152": -1.35, "O154": -1.36, "sum over the ligands": -2.63}, "gap_eV": {"r²SCAN+rVV10": 4.39, "HSE06-D3(BJ)": 5.64}, "band_edges_from_the_vacuum_eV": {"r²SCAN+rVV10": {"highest_filled": -5.96, "lowest_empty": -1.57}, "HSE06-D3(BJ)": {"highest_filled": -6.71, "lowest_empty": -1.07}}, "dipole_e_Å": 0.48}, {"state": "HCOOH", "formula": "CH₂O₂", "bonded_neighbours_Å": {"H1": "O2 0.97"}, "bader_charges_e": {"H1": 0.59, "O4": -1.21}}, {"state": "the surface without its Al atom and with 3 H in its place", "formula": "Al₅₅H₃O₈₄", "bonded_neighbours_Å": {"H140": "O130 0.96", "H141": "O126 0.97", "H142": "O118 0.96", "O130": "H140 0.96, Al111 1.80, Al102 1.89", "O118": "H142 0.96, Al107 1.80, Al104 1.89", "O126": "H141 0.97, Al112 1.79, Al105 1.86"}, "gap_eV": {"r²SCAN+rVV10": 5.38, "HSE06-D3(BJ)": 6.21}, "dipole_e_Å": 0.02}, {"state": "Al(HCOO)₃", "formula": "AlC₃H₃O₆", "bonded_neighbours_Å": {"Al1": "O4 1.92, O8 1.92, O2 1.92, O12 1.92, O10 1.92, O6 1.92, C3 2.24, C7 2.24, C11 2.24"}, "bader_charges_e": {"Al1": 2.58, "O2": -1.32, "O4": -1.32, "O6": -1.32, "O8": -1.32, "O10": -1.32, "O12": -1.32}, "homo_lumo_gap_eV": {"r²SCAN+rVV10": 6.52, "HSE06-D3(BJ)": 7.87}}, {"state": "H₂O", "formula": "H₂O", "bonded_neighbours_Å": {"H1": "O2 0.96"}, "bader_charges_e": {"H1": 0.57, "O2": -1.14}}]}, "run_times": ["r²SCAN+rVV10 relaxation in our DFT code, with the learned potential PET-MAD choosing the steps, 14 runs (140 to 155 atoms): 36 to 108 s each on 16 vCPUs (AMD EPYC, AMD EPYC 9755, Intel Xeon).", "r²SCAN+rVV10 single point in our DFT code, with a search for lower electronic states, 14 runs (140 to 155 atoms): 47 to 158 s each on 16 vCPUs (AMD EPYC, AMD EPYC 9755, Intel Xeon).", "search for low forms with the learned potential PET-MAD and D3(BJ), 9 runs (142 to 155 atoms): 1,678 to 6,996 s each on 16 vCPUs (AMD EPYC, Intel Xeon).", "search for low forms with the learned potential PET-MAD and D3(BJ) (140 atoms): 2,277 s on 32 vCPUs (Intel Xeon).", "rev-vdW-DF2 single point in our DFT code, with a search for lower electronic states, 5 runs (140 to 155 atoms): 32 to 87 s each on 16 vCPUs (AMD EPYC, AMD EPYC 9755).", "RPBE single point in our DFT code, with a search for lower electronic states, 5 runs (140 to 155 atoms): 20 to 65 s each on 16 vCPUs (AMD EPYC, AMD EPYC 9755).", "HSE06-D3(BJ) single point in our DFT code, with a search for lower electronic states, 3 runs (140 to 142 atoms): 14 to 16 s each on one H200.", "ωB97M-V single point in our DFT code, with a search for lower electronic states, 2 runs (140 to 142 atoms): 20 to 26 s each on one H200.", "HSE06-D3(BJ) single point in our DFT code, with a search for lower electronic states (150 atoms): 251 s on 16 vCPUs (AMD EPYC).", "ωB97M-V single point in our DFT code, with a search for lower electronic states (150 atoms): 1,190 s on 16 vCPUs (Intel Xeon).", "HSE06-D3(BJ) single point in our DFT code, with a search for lower electronic states (155 atoms): 15 s on one H100.", "ωB97M-V single point in our DFT code, with a search for lower electronic states, 2 runs (142 to 155 atoms): 27 to 30 s each on one H100.", "search for a molecule's low forms with the learned potential OrbMol-v2, 3 runs (3 to 13 atoms): 8 to 40 s each on 8 vCPUs (AMD EPYC).", "r²SCAN+rVV10 relaxation of a molecule in our DFT code, with the learned potential OrbMol-v2 choosing the steps, 3 runs (3 to 13 atoms): 14 to 40 s each on 16 vCPUs (AMD EPYC).", "r²SCAN+rVV10 single point of a molecule in our DFT code, with a search for lower electronic states, 3 runs (3 to 13 atoms): 32 to 101 s each on 8 vCPUs (AMD EPYC).", "rev-vdW-DF2 single point of a molecule in our DFT code, with a search for lower electronic states, 3 runs (3 to 13 atoms): 18 to 66 s each on 8 vCPUs (AMD EPYC).", "RPBE single point of a molecule in our DFT code, with a search for lower electronic states, 3 runs (3 to 13 atoms): 11 to 40 s each on 8 vCPUs (AMD EPYC).", "HSE06-D3(BJ) single point of a molecule in our DFT code, with a search for lower electronic states, 2 runs (3 to 5 atoms): 20 to 28 s each on 8 vCPUs (AMD EPYC).", "ωB97M-V single point of a molecule in our DFT code, with a search for lower electronic states, 2 runs (3 to 5 atoms): 66 to 72 s each on 8 vCPUs (AMD EPYC).", "HSE06-D3(BJ) single point of a molecule in our DFT code, with a search for lower electronic states (13 atoms): 14 s on one H200.", "ωB97M-V single point of a molecule in our DFT code, with a search for lower electronic states (13 atoms): 21 s on one H200.", "r²SCAN+rVV10 single point of the bulk crystal in our DFT code, with a search for lower electronic states (10 atoms): 4 s on 16 vCPUs (AMD EPYC).", "rev-vdW-DF2 single point of the bulk crystal in our DFT code, with a search for lower electronic states (10 atoms): 5 s on 16 vCPUs (AMD EPYC).", "RPBE single point of the bulk crystal in our DFT code, with a search for lower electronic states (10 atoms): 4 s on 16 vCPUs (AMD EPYC).", "HSE06-D3(BJ) single point of the bulk crystal in our DFT code, with a search for lower electronic states (10 atoms): 13 s on one H200.", "ωB97M-V single point of the bulk crystal in our DFT code, with a search for lower electronic states (10 atoms): 15 s on one H200."]}